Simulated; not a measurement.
{"formula": "MnFeCo2", "space_group": "Imm2", "property": "electric field gradients and quadrupole couplings", "method": {"name": "r²SCAN", "program": "dft", "known_error": "In our tests on 74 crystals, none a known magnet or with a U, 83 quadrupole couplings lay typically 10% from the measured ones, but small ones can be far off, and in four salts with nearly degenerate d orbitals Fe's Mössbauer splittings were mostly 1.6 to 3 times too large."}, "notes": ["The gradients are for atoms at rest. Vzz is the tensor's principal value of largest size. A coupling is the size of eQVzz/h, for the isotope's tabulated quadrupole moment Q (Stone, IAEA, INDC(NDS)-0833, 2021). A site's number counts its element's sites in the structure's order.", "The gradients are those of the magnetic state, whose order, uneven filling of the orbitals or slight distortion can give a site a gradient or an asymmetry that the structure's symmetry forbids. Where it makes a site's atoms differ, the largest is given. An NQR line leaves out the hyperfine field of that order, which would split it.", "The remaining notes are on the crystal's structure and ground state.", "r²SCAN puts the magnetic metals Cr, Fe and Co too low in energy beside many of their compounds, so one that has been made can seem unstable, most of all where that element is among its competing phases.", "r²SCAN can give a metal moments that are too large, or that the real one lacks, and can choose the wrong order."], "caution": "Some of these results are doubtful; see the notes after them.", "values": {"sites": {"Mn": {"Vzz_1e21_V_per_m2": 0.44, "asymmetry": 0.45, "isotope": "55Mn", "quadrupole_coupling_size_MHz": 3.51, "highest_NQR_line_MHz": 1.02}, "Fe": {"Vzz_1e21_V_per_m2": -0.52, "asymmetry": 0.59}, "Co1": {"Vzz_1e21_V_per_m2": 2.79, "asymmetry": 0.89, "Vzz_axis": "along c", "isotope": "59Co", "quadrupole_coupling_size_MHz": 28.3, "highest_NQR_line_MHz": 5.56}, "Co2": {"Vzz_1e21_V_per_m2": -1.45, "asymmetry": 0.12, "Vzz_axis": "along b", "isotope": "59Co", "quadrupole_coupling_size_MHz": 14.7, "highest_NQR_line_MHz": 3.15}}}, "structure": {"cell": {"a": 2.864, "b": 4.021, "c": 8.185}, "sites": [["Mn", "2a", 0, 0, 0], ["Fe", "2b", 0, 0.5, 0.235], ["Co", "2a", 0, 0, 0.4927], ["Co", "2b", 0, 0.5, 0.7534]], "relaxed_in": "r²SCAN", "starting_structure": "a calculated one from the Alexandria database"}, "ground_state": {"method": "r²SCAN", "program": "dft", "energy_above_hull_meV_per_atom": 77, "magnetic_order": "ferromagnetic"}, "notes_on_the_results": {"notes": ["By Löwdin's projections, Co1's d orbitals hold 7.79 electrons, and dxy + dx²−y² − (dxz + dyz)/2 − dz² is +0.12, with z along the axis of Vzz; Co2's d orbitals hold 7.76 electrons, and dxy + dx²−y² − (dxz + dyz)/2 − dz² is −0.04, with z along the axis of Vzz. These counts move charge from anions to cations, so they compare only between sites with like neighbours, and to about 0.03 electron. A positive imbalance makes Vzz more positive, but uneven p orbitals, which aren't counted, often outweigh it.", "At Mn and Fe, a coarser mesh of k-points may change the gradient by up to a quarter, or by 0.04 × 10²¹ V/m² where it is small.", "Where the asymmetry is near 1, Vzz's sign and axis say little.", "The remaining notes are on the crystal's structure and ground state.", "The crystal's relaxation began in space group I-4m2 with 4 atoms in the primitive cell, and didn't keep that symmetry.", "Another structure of this formula, one from Alexandria in space group P4/mmm, lies 62 meV per atom below the crystal."]}, "run_times": {"this_property": ["r²SCAN single point with electric field gradients, 2 runs (8 atoms, spin-polarised): 1.8 min (2,016 k-points) and 3.1 min (3,920 k-points) on 16 vCPUs (AMD EPYC).", "r²SCAN single point (8 atoms, 936 k-points, spin-polarised): 63 s on 16 vCPUs (AMD EPYC).", "Together these used 95 vCPU-minutes."]}}